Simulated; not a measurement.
{"formula": "LaBiSb2", "space_group": "P4/mmm", "property": "orbital make-up of the electronic states", "method": {"name": "r²SCAN+rVV10, with Löwdin's projections of the states", "program": "our DFT code", "known_error": "In our tests on 61 crystals, our DFT code and VASP agreed within 0.05 eV on a centre and 1 point on a share nine times in ten, but another choice of orbitals often changes a share by 10 to 60% of itself, and typically moves a centre by 0.1 eV, or by 0.3 for an early metal's d and 0.7 for a metal's p."}, "notes": ["Our DFT code projects the states on free atoms' orbitals, made orthogonal by Löwdin's method, and our own script averages over energy, so counts and shares are approximate.", "A shell's centre is the mean energy of the middle 80% of its filled states, over all its element's atoms, and its marks are the means around their 10% and 90% points. Its count includes its share of the bonds, so a formally empty shell has one too.", "Energies are from the Fermi level, and states are counted down to −12 eV, or −17 for La 5d, Bi 6s, Bi 6p, Sb 5s and Sb 5p. A shell may have gaps between its marks, so its centre is a mean and needn't be a level. Weight in a distant band can pull a mark far out, and the centre too.", "Densities of states are of both spins, and are converged to about 5%, except beside narrow peaks and in dips. Those at the Fermi level are averaged over about 0.1 eV, so beside a steep edge they take in its tail.", "The rest of the states lies in shells that aren't named, such as most elements' outer s, or in no orbital, as between the atoms. Most metals' empty p shells aren't projected on, so their neighbours' counts and shares take in part of that weight.", "The d shell of La is wide enough to take in part of the neighbours' states, so its weight in the filled states and at the Fermi level can be too high.", "The f shell of La is empty in the free atom, so its count is mixed in from other states, and its weight in the filled states and at the Fermi level depends much on the projection.", "These states are calculated without spin–orbit coupling, which would split Bi 6p and Sb 5p."], "values": {"filled_shells": {"La 5d": {"electrons_per_atom": 2.1, "centre_eV": null, "lower_mark_eV": null, "upper_mark_eV": -0.6}, "La 4f": {"electrons_per_atom": 0.3, "centre_eV": -1.21, "lower_mark_eV": -4.4, "upper_mark_eV": -0.2}, "Bi 6s": {"electrons_per_atom": 1.8, "centre_eV": -11.0, "lower_mark_eV": -12.2, "upper_mark_eV": -5.4}, "Bi 6p": {"electrons_per_atom": 3.0, "centre_eV": -2.97, "lower_mark_eV": null, "upper_mark_eV": -0.6}, "Sb 5s": {"electrons_per_atom": 1.7, "centre_eV": -9.08, "lower_mark_eV": -10.5, "upper_mark_eV": -4.9}, "Sb 5p": {"electrons_per_atom": 3.3, "centre_eV": -2.68, "lower_mark_eV": -5.3, "upper_mark_eV": -0.6}}, "states_at_the_fermi_level_per_eV_per_atom": 0.55, "mean_states_per_eV_per_atom_in_ranges_from_the_fermi_level": {"−1.5 to 0 eV": 0.59, "−0.3 to 0 eV": 0.51, "0 to 0.3 eV": 0.54, "0 to 1.5 eV": 0.54}, "shares_at_the_fermi_level_percent": {"Sb 5p": 44, "Bi 6p": 21, "La 5d": 19, "La 4f": 7, "Sb 5s": 3, "Bi 6s": 2, "the rest": 3}, "states_at_the_fermi_level_per_eV_per_atom_of_its_element": {"La 5d": 0.42, "La 4f": 0.15, "Bi 6s": 0.042, "Bi 6p": 0.47, "Sb 5s": 0.035, "Sb 5p": 0.49}}, "structure": {"cell": {"a": 5.099, "c": 4.469}, "sites": [["La", "1a", 0, 0, 0], ["Bi", "1c", 0.5, 0.5, 0], ["Sb", "2e", 0, 0.5, 0.5]], "relaxed_in": "r²SCAN+rVV10", "starting_structure": "a calculated one from the Alexandria database"}, "ground_state": {"method": "r²SCAN+rVV10", "program": "our DFT code", "energy_above_hull_meV_per_atom": 110, "magnetic_order": "none"}, "notes_on_the_results": {"notes": ["Part of La 5d lies far down, among the s bands, which pull its lower mark down to −9.4 eV, and can pull its centre too, which comes out at −3.18 eV, so neither is given as a value.", "Part of Bi 6p lies far down, among the s bands, which pull its lower mark down to −6.9 eV, so that isn't given as a value.", "Within 1.5 eV of the Fermi level the density of states, per eV and atom and averaged over about 0.1 eV, is highest (0.83) at the upper end of that range. Within 1.5 eV of the Fermi level it is lowest (0.44) at +0.65 eV."]}, "run_times": {"this_property": ["Our DFT code, r²SCAN+rVV10 single point with density of states (4 atoms, 392 k-points, 2,535-point k-mesh for the density of states): 28 s on 4 vCPUs (AMD EPYC)."]}}